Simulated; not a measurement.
{"formula": "Hf2Nb2C3", "space_group": "C2/m", "property": "electric field gradients and quadrupole couplings", "method": {"name": "r²SCAN", "program": "dft", "known_error": "In our tests on 74 crystals, 83 quadrupole couplings of various elements lay typically 10% from the measured ones, and within 25% four times in five, though small ones can be far off."}, "notes": ["The gradients are for atoms at rest. Vzz is the tensor's principal value of largest size. A coupling is the size of eQVzz/h, for the isotope's tabulated quadrupole moment Q (Stone, IAEA, INDC(NDS)-0833, 2021). A site's number counts its element's sites in the structure's order.", "Spin–orbit coupling is left out, which can move the gradients at and beside Hf. In our tests it moved some heavy elements' by next to nothing, and Bi's in Bi₂Se₃ by over half."], "caution": "Some of these results are doubtful; see the notes after them.", "values": {"sites": {"Hf": {"Vzz_1e21_V_per_m2": 13.5, "asymmetry": 0.11, "isotope": "177Hf", "quadrupole_coupling_size_MHz": 1096, "highest_NQR_line_MHz": 235}, "Nb": {"Vzz_1e21_V_per_m2": -10.8, "asymmetry": 0.36, "Vzz_axis": "towards a neighbouring C", "isotope": "93Nb", "quadrupole_coupling_size_MHz": 83.2, "highest_NQR_line_MHz": 13.7}, "C1": {"Vzz_1e21_V_per_m2": -0.99, "asymmetry": 0.33}, "C2": {"Vzz_1e21_V_per_m2": -0.54, "asymmetry": 0.01}}}, "structure": {"cell": {"a": 10.813, "b": 3.239, "c": 5.512, "beta": 103.17}, "sites": [["Hf", "4i", 0.379, 0, 0.1329], ["Nb", "4i", 0.1386, 0, 0.3578], ["C", "2a", 0, 0, 0], ["C", "4i", 0.2502, 0, 0.749]], "relaxed_in": "r²SCAN", "starting_structure": "a calculated one from the Alexandria database"}, "ground_state": {"method": "r²SCAN", "program": "dft", "energy_above_hull_meV_per_atom": 20, "magnetic_order": "none"}, "notes_on_the_results": {"notes": ["By Löwdin's projections, Nb's d orbitals hold 4.01 electrons, and dxy + dx²−y² − (dxz + dyz)/2 − dz² is +0.06, with z along the axis of Vzz. These counts move charge from anions to cations, so they compare only between sites with like neighbours, and to about 0.03 electron. A positive imbalance makes Vzz more positive, but uneven p orbitals, which aren't counted, often outweigh it.", "At Hf, C1 and C2, a coarser mesh of k-points may change the gradient by up to a quarter, or by 0.04 × 10²¹ V/m² where it is small."]}, "run_times": {"this_property": ["r²SCAN single point with electric field gradients, 2 runs (7 atoms): 11 s (2,000 k-points) and 21 s (4,320 k-points) on 16 vCPUs (AMD EPYC).", "r²SCAN single point (7 atoms, 972 k-points): 10 s on 16 vCPUs (AMD EPYC).", "Together these used 11 vCPU-minutes."]}}